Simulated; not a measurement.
{"step": "C2H4* → 2 CH2*", "face": "IrSi(011)", "about": "Part of a network of reactions for the thermal atomic layer deposition of IrSi on itself. The slab was cut from the crystal at rev-vdW-DF2's lattice (a = 5.556, b = 3.295, c = 6.265 Å), and is 7.4 Å thick, with its lowest 50% of atoms held and Si outermost. In rev-vdW-DF2 it had the lowest surface energy, by only 1 to 3%, of 38 endings of 9 low-index faces that aren't polar, each in its smallest cell, at chemical potentials midway between those of the film's equilibria with its two neighbouring solids. In rev-vdW-DF2's tests of this slab with Cl, CO and an adatom, a finer k-mesh than the energies' moved an energy of adsorption by up to 0.03 eV (1.6%), and more held layers by 0.07 eV (4.1%), where the percentages are of those energies' mean size.", "method": "Plane-wave PAW DFT in our DFT code. rev-vdW-DF2 made the structures and vibrations, from starts that learned potentials proposed, and r²SCAN+rVV10, optB88-vdW and RPBE are single points on those structures. optB88-vdW is close kin to rev-vdW-DF2, so their agreement shows little, and RPBE has no dispersion, so it binds large fragments too weakly. A star marks what is adsorbed. Each fragment is alone in its cell on a clean face, where a film that grows is crowded and rough. Energies are electronic, with no zero-point energy unless they say so. The slab is Ir48Si48, with its lowest 48 atoms held, in a cell of 1.57 nm² by 22.5 Å, with a dipole correction. Its k-mesh is 2×2 shifted for structures and 2×2 shifted for energies, which are extrapolated from a Gaussian smearing of 0.2 eV. Each energy had a search for lower electronic states. rev-vdW-DF2's also tested for a magnet, and the other methods have spin only where it found one. Wavenumbers are with the slab held still, so by the reduced mass the stretch of a bond to one of its atoms is too low, by up to about half where that atom is much the lighter. Reactants and products are each at their lowest found, and apart, from runs that aren't among those timed here. Free molecules and solids were relaxed in rev-vdW-DF2 too, in cells and meshes of their own, and each method has one cutoff for them and the slab. Atoms count as bonded within 1.22 times the sum of their covalent radii plus 0.1 Å, and hollows of different stacking aren't told apart.", "search": "The learned potential PET-MAD began 18 scans and 40 guesses with the bonds half made, and refined the lowest, which it also tried at 24 other places. Another learned potential climbed from 32 copies of the lowest tops. DFT tried 3 of the lowest paths, and a lower one may exist. Moves between sites and conformers are taken to be faster than the step. One calculator jumped between all these structures, which is the likely cause of any warning on its trajectory's energy.", "known_errors": ["Against 15 barriers of small molecules on Ru, Rh, Ir and NiAl, derived from measurements (three are those of functionals that match molecular beams, one of them RPBE), the mean absolute error was 0.41 eV (46% of the mean size) in rev-vdW-DF2, 0.50 (55%) in r²SCAN+rVV10, 0.35 (39%) in optB88-vdW and 0.16 (18%) in RPBE. On average rev-vdW-DF2 put the 7 from the gas 0.56 eV (77%) too low, the 5 splittings on the surface 0.29 eV (31%) too low and the 3 recombinations 0.28 eV (22%) too high. In rev-vdW-DF2, 29 differences between them of over 0.2 eV (0.87 on average) were 58% off, and 86% had the right sign. So rev-vdW-DF2 missed our pass mark (0.2 eV and 25%, with differences under 50% off and 85% right in sign). RPBE met it. Trends between faces are barely tested. No measured case had a halogen, a precursor or a large ligand, or was on Mo or a silicide.", "A random 162 steps were searched again on PET-MAD alone, about three times as hard and from another seed. In rev-vdW-DF2 its top was over 0.1 eV lower (about 14% of a typical barrier) in 24, and that much higher in 11. Only 10 of the lower ones were converged saddles that lead to the products, and those were at most 0.5 eV lower.", "As a test of the program alone, VASP made r²SCAN+rVV10 single points on the same structures for 1099 steps of smaller fragments without spin. Its barriers differed from our DFT code's by a mean 0.004 eV (0.6% of their mean size), and by at most 0.03."], "outcome": "The top is a saddle that was converged on DFT's forces, with a negative curvature along its mode. DFT relaxations from its two sides gave the structures before and after it. Those could stop at 0.05 eV/Å, so either may be a shelf and no true minimum.", "top_above_the_reactants_eV": {"rev-vdW-DF2": 1.5, "r²SCAN+rVV10": 1.63, "optB88-vdW": 1.52, "RPBE": 1.54, "range": "0.13 eV, 8% of their mean size (0.13 eV without RPBE)"}, "top_above_the_free_molecule_eV": {"rev-vdW-DF2": 0.34, "r²SCAN+rVV10": 0.19, "optB88-vdW": 0.44, "RPBE": 1.07, "range": "0.88 eV, 173% of their mean size (0.25 eV without RPBE)", "signs": "agree"}, "reaction_energy_eV": {"rev-vdW-DF2": 0.24, "r²SCAN+rVV10": 0.03, "optB88-vdW": 0.39, "RPBE": 0.37, "range": "0.36 eV, 140% of their mean size (0.36 eV without RPBE)", "signs": "too near zero to tell"}, "rates": {"about": "By transition-state theory, at kT/h over the highest in free energy of the top and the two sides, with no tunnelling, diffusion or count of equivalent paths. Where two fragments meet, a constant is per site, and is to be multiplied by both coverages. The adsorbate's atoms vibrate harmonically on a rigid slab, with imaginary modes and those under 50 cm⁻¹ raised to that, which understates the entropy of what is loosely bound.", "°C": [200, 300, 400], "forward": {"rev-vdW-DF2_zero_point_change_to_the_top_eV": -0.06, "rev-vdW-DF2_prefactor_over_the_top_at_300_°C_per_s": "5.3e+12", "log10_rate_constant_per_s": {"rev-vdW-DF2": [-2.7, 0.0, 2.0], "r²SCAN+rVV10": [-4.1, -1.1, 1.0], "optB88-vdW": [-2.9, -0.1, 1.8], "RPBE": [-3.1, -0.3, 1.7], "range": [1.4, 1.1, 1.0], "range_without_RPBE": [1.4, 1.1, 1.0]}}, "backward": {"rev-vdW-DF2_zero_point_change_to_the_top_eV": -0.01, "rev-vdW-DF2_prefactor_over_the_top_at_300_°C_per_s": "9.2e+12", "log10_rate_constant_per_s": {"rev-vdW-DF2": [-0.4, 2.0, 3.7], "r²SCAN+rVV10": [-4.0, -1.0, 1.1], "optB88-vdW": [1.0, 3.1, 4.6], "RPBE": [0.6, 2.8, 4.3], "range": [5.0, 4.1, 3.5], "range_without_RPBE": [5.0, 4.1, 3.5]}}, "from_the_gas": {"about": "Of an ideal gas that is trapped at every collision, and then either leaves or takes this step, on 15 sites a nm².", "collisions_per_site_and_s_at_10_Pa": [15000.0, 14000.0, 13000.0], "log10_chance_per_collision": {"rev-vdW-DF2": [-8.1, -7.3, -6.8], "r²SCAN+rVV10": [-6.5, -6.0, -5.7], "optB88-vdW": [-9.1, -8.2, -7.5], "RPBE": [-15.8, -13.7, -12.2], "range": [9.3, 7.7, 6.5], "range_without_RPBE": [2.6, 2.2, 1.8]}}}, "in_rev-vdW-DF2": {"apart": {"C2H4*": "C to 1 Si; C to 1 Ir", "CH2*": "C to 1 Ir and 1 Si"}, "along_the_path": {"before": {"eV_against_the_top_on_the_structures_mesh": -0.95, "parting_C1–C4_Å": 1.41, "bonded": "C to 1 Ir (×2)"}, "top": {"eV_against_the_top_on_the_structures_mesh": 0.0, "parting_C1–C4_Å": 2.01, "bonded": "C to 1 Ir and 1 Si; C to 1 Ir"}, "after": {"eV_against_the_top_on_the_structures_mesh": -0.76, "parting_C1–C4_Å": 2.87, "bonded": "C to 1 Ir and 1 Si; C to 2 Ir"}}, "at_the_top": {"bonds_to_the_slab_Å": {"C1–Si(s)": [1.92], "C1–Ir(s)": [2.28], "C4–Ir(s)": [2.0]}, "own_bonds_Å": {"C1–H2": 1.1, "C1–H3": 1.09, "C4–H5": 1.09, "C4–H6": 1.09}, "bader_charge_e": -0.72, "bader_charges_e": {"C1": -0.73, "H2": 0.06, "H3": 0.05, "C4": -0.2, "H5": 0.06, "H6": 0.04}, "work_function_eV": {"clean": 4.95, "with_it": 4.64}, "d_band_centre_of_the_bonded_atoms_when_clean_eV": -2.14, "largest_move_of_a_slab_atom_Å": 0.32, "wavenumbers_cm-1": "456i 174 210 290 516 615 715 744 822 923 930 1002 1323 1350 2982 2992 3087 3095", "structure_Å": "C1 0.00 0.00 1.65; H2 -0.84 -0.53 2.12; H3 0.73 0.41 2.36; C4 -1.25 1.54 1.31; H5 -0.99 2.26 2.09; H6 -2.19 1.00 1.50; Ir(s) -0.08 1.21 -0.28; Si(s) 0.67 -1.07 0.21"}}, "notes": ["No barrier was sought between the gas and its adsorbed state."], "run_times": ["a search for a fragment's poses with the learned potential PET-MAD (102 atoms): 250 s on 16 vCPUs (Intel Xeon).", "a search for a step's saddles with the learned potential PET-MAD (102 atoms): 494 s on 16 vCPUs (AMD EPYC).", "rev-vdW-DF2 search for a saddle and its ends in our DFT code, with the learned potential PET-MAD choosing the steps (102 atoms): 841 s on 16 vCPUs (AMD EPYC).", "rev-vdW-DF2 relaxation of a slab in our DFT code (96 atoms): 55 s on 16 vCPUs (AMD EPYC).", "rev-vdW-DF2 single point on a slab in our DFT code, with a search for lower electronic states, 3 runs (96 to 102 atoms): 24 to 241 s each on 16 vCPUs (AMD EPYC).", "r²SCAN+rVV10 single point on a slab in our DFT code, with a search for lower electronic states, 2 runs (96 to 102 atoms): 122 to 126 s each on 16 vCPUs (AMD EPYC).", "optB88-vdW single point on a slab in our DFT code, with a search for lower electronic states, 2 runs (96 to 102 atoms): 24 to 33 s each on 16 vCPUs (AMD EPYC).", "RPBE single point on a slab in our DFT code, with a search for lower electronic states, 2 runs (96 to 102 atoms): 22 to 26 s each on 16 vCPUs (AMD EPYC).", "searches for saddles and their ends with a learned potential, and not DFT (102 atoms): 6 s on one shared H100.", "rev-vdW-DF2 force constants of an adsorbate by finite differences in our DFT code (102 atoms): 914 s on 16 vCPUs (Intel Xeon)."]}